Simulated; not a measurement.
{"material": "amorphous SiO₂/largely crystalline HfO₂ with an oxide layer of 75% Dy and 25% Lu", "family": "dipole layers between amorphous silica and largely crystalline hafnia", "design": {"dopant": "Dy", "codopant": "Lu", "share": 25}, "added_cations_1e14_per_cm2": {"Dy": 5.44, "Lu": 1.81}, "method": "Learned potentials made this structure. NEP89 quenched the two films, and PET-MAD relaxed them, and then, with every mass set to 25 u, melted the middle of the stack at 5000 K, held it at 3200 K for 4.5 ps, cooled it to 1400 K in 9 ps and then to 100 K, and relaxed it. r²SCAN in our DFT code at 500 eV (PAW, Γ point, dipole correction) then relaxed it for up to 12 steps, towards 0.12 eV/Å. Atoms tagged 0 stayed where the potentials put them, and those tagged 2 moved as one body. The undoped stacks' and crystalline oxides' values were calculated beforehand in our DFT code, with the same PAW files. A threshold shift is the vacuum step of a blank, which is the same stack with a layer of HfO₂, less this stack's. The learned potential is poor for open 4f shells, so it melted Y in place of Dy, and only the DFT relaxation tells the two apart. There Dy is trivalent, with its 4f electrons held in the core, so their levels are left out of the gap.", "check_against_measurements": "This method missed its check: for six elements, differences between mean shifts were 0.32 V off, where 0.25 was allowed and predicting no change gives 0.44. That supports a large change's direction, and not its size. The other quantities are unchecked. Measured with Dy alone, in other stacks: about −0.25 V from a 1 nm cap, of which an unknown share reached the interface (Van Elshocht et al., Journal of Vacuum Science and Technology B 27, 209, 2009). No measured shift was compared for Lu.", "limits": "There is no silicon channel, gate metal or fixed charge, and the layer was put at the interface by hand. The potentials have no explicit long-range electrostatics. PET-MAD's energies favour large dipoles more than r²SCAN's do, so it probably exaggerates differences between layers. The slab's free faces can set its gap. The melt's height is fixed by an assumed volume for each oxide, which the added thickness mostly repeats.", "note": "This is one small glass. Its step scatters from glass to glass by 0.6 to 1.2 V, depending on the layer, so only the mean of many is a prediction. A state's shares are as our DFT code divides it among the atoms, and another division would give other shares.", "caution": "Some of these results are doubtful; see the notes after them.", "zero_of_the_shifts": "The blank only adds HfO₂ to HfO₂, which should shift nothing, yet its vacuum step lies 0.26 ± 0.05 V from that of the stack with no layer, for an unknown cause. So the zero of these shifts is unsure by about that much, and those from the blank were mostly more negative than the measured ones.", "threshold_shift_of_all_cells_V": {"mean": -0.38, "standard_error": 0.07, "cells": 128, "mean_from_the_stack_with_no_layer": -0.116}, "r2SCAN": {"vacuum_step_hafnia_less_silica_eV": -0.386, "slab_gap_eV": 3.916, "highest_filled_state_shares": {"O": 0.89, "Si": 0.0, "Hf": 0.04, "Lu": 0.06, "Dy": 0.01}, "lowest_empty_state_shares": {"O": 0.66, "Si": 0.14, "Hf": 0.01, "Lu": 0.1, "Dy": 0.09}, "threshold_shift_V": -1.254, "largest_force_left_eV_per_angstrom": 0.107, "dopants": {"Dy": {"effective_coordination_number": 4.79, "oxygen_bond_angstrom": 2.234, "share_of_its_oxygens_on_Si": 0.65, "share_of_its_oxygens_on_Hf": 0.46}, "Lu": {"effective_coordination_number": 5.39, "oxygen_bond_angstrom": 2.209, "share_of_its_oxygens_on_Si": 0.42, "share_of_its_oxygens_on_Hf": 0.58}}, "Si_O_Si_bridges": 38, "oxygens_on_one_Si": 20, "O_O_bonds": 0}, "HSE06_on_that_structure": {"vacuum_step_hafnia_less_silica_eV": -0.479, "slab_gap_eV": 4.921}, "structure_from_the_learned_potentials": {"cell_angstrom": [10.5, 10.5, 29.0], "elements": "O O Si O Si O Si O O O O Si O Si O O Si O O O O O O Si O O O O Si O O O Si Si Si O O Si O O Si O Si O O Si Si O O Si O Si Si O Si Si O O O O O O O O O O O Si O O Si Si O O Hf Hf O O O Hf Hf O O O O Hf Hf O Hf O Hf Hf O O O O O O O Hf Hf O O O O O O O O O Hf Hf O O O Hf Hf O O Hf O Hf O O O O Hf O Hf Hf O Hf Hf O O O O O Hf O Hf O O O O O Lu O O Dy O O Dy Dy O Dy Dy O O O O O Lu Dy", "tags": "00001100111011010101000000110000100001011011001110101111010001100100101011122122111212212221211121221111211112211212122221222111222112221212122111111111111111111111", "positions_angstrom": [[2.664, 7.051, 7.357], [5.564, 3.476, 7.828], [6.219, 0.589, 6.858], [2.446, 10.055, 8.768], [4.908, 3.211, 14.307], [3.506, 0.61, 13.954], [6.163, 3.412, 6.328], [1.375, 8.033, 5.324], [1.912, 8.62, 14.237], [6.718, 6.556, 16.108], [9.896, 9.15, 12.13], [8.824, 4.387, 7.146], [8.028, 4.906, 14.465], [5.38, 3.987, 11.52], [7.292, 1.156, 7.97], [6.672, 6.471, 9.745], [5.41, 6.345, 5.834], [4.113, 7.052, 9.741], [6.736, 7.254, 5.525], [9.192, 6.888, 9.967], [0.376, 8.959, 7.576], [8.032, 5.595, 7.826], [9.531, 3.603, 8.386], [0.558, 3.048, 8.408], [3.46, 4.846, 8.406], [6.916, 9.828, 6.124], [4.468, 3.275, 12.705], [5.589, 0.538, 10.942], [0.179, 8.973, 5.977], [4.008, 6.889, 5.14], [3.392, 2.081, 8.428], [5.607, 4.732, 5.51], [0.244, 2.599, 11.429], [7.649, 8.38, 6.316], [3.836, 6.4, 8.284], [9.908, 4.815, 6.005], [5.872, 1.86, 5.861], [1.508, 7.147, 14.806], [5.21, 6.528, 7.433], [1.296, 7.966, 9.987], [6.8, 5.09, 15.543], [7.77, 8.082, 7.926], [5.457, 6.914, 10.655], [5.236, 5.596, 11.629], [9.162, 8.438, 5.678], [3.307, 0.58, 7.806], [8.015, 6.805, 8.908], [10.461, 10.228, 9.759], [9.446, 1.421, 11.347], [0.934, 4.253, 5.9], [1.423, 1.966, 12.353], [4.21, 3.451, 8.692], [6.464, 9.795, 11.597], [6.963, 3.922, 16.656], [1.042, 9.205, 9.031], [3.196, 9.429, 13.661], [0.987, 2.714, 5.278], [4.553, 3.305, 10.268], [1.383, 4.032, 7.429], [1.86, 5.415, 5.266], [4.829, 0.07, 7.554], [0.973, 2.854, 9.961], [7.873, 10.097, 10.696], [2.594, 0.757, 6.351], [7.766, 3.491, 6.346], [6.852, 3.328, 11.431], [0.278, 0.039, 5.471], [2.464, 6.873, 5.737], [5.836, 8.318, 11.379], [0.528, 1.597, 7.66], [9.52, 10.235, 11.06], [1.073, 1.298, 6.13], [0.567, 6.368, 13.714], [2.127, 8.658, 18.024], [6.158, 3.649, 18.501], [2.467, 8.755, 23.439], [0.997, 8.758, 22.046], [2.471, 3.533, 19.922], [8.968, 8.766, 21.838], [2.469, 1.753, 23.438], [8.919, 8.966, 19.686], [2.882, 6.308, 15.133], [10.158, 8.922, 18.157], [1.321, 0.007, 23.86], [10.205, 10.495, 20.271], [2.468, 5.251, 23.436], [10.385, 3.505, 22.323], [1.394, 3.893, 16.151], [7.722, 5.257, 23.423], [3.766, 7.004, 23.809], [5.131, 7.006, 22.333], [3.603, 1.768, 19.65], [3.765, 0.004, 23.814], [4.955, 3.636, 20.196], [2.155, 7.009, 19.951], [4.688, 8.885, 18.148], [8.968, 1.756, 21.841], [5.275, 1.791, 18.327], [1.0, 5.254, 22.04], [5.129, 0.006, 22.336], [3.425, 5.332, 19.755], [10.292, 1.658, 18.144], [4.921, 10.475, 20.203], [9.951, 5.2, 17.935], [3.714, 8.76, 21.853], [7.843, 3.204, 19.43], [2.169, 5.447, 18.007], [2.439, 1.839, 17.975], [7.078, 5.536, 19.069], [6.243, 8.757, 22.04], [5.132, 3.505, 22.333], [8.883, 5.108, 19.659], [10.216, 3.546, 20.198], [6.246, 1.754, 22.046], [7.78, 0.315, 19.434], [10.387, 7.006, 22.322], [3.4, 8.752, 19.697], [9.018, 7.009, 23.791], [6.575, 0.004, 23.858], [7.72, 8.757, 23.425], [8.971, 5.258, 21.838], [5.638, 0.041, 14.692], [1.321, 3.506, 23.86], [9.017, 0.008, 23.802], [3.717, 1.752, 21.852], [1.244, 0.297, 16.043], [1.176, 0.065, 17.949], [0.62, 6.996, 16.178], [7.723, 1.755, 23.429], [10.383, 0.008, 22.326], [3.766, 3.501, 23.809], [6.081, 10.324, 18.432], [9.151, 1.712, 19.75], [6.246, 5.257, 22.039], [6.576, 3.509, 23.854], [1.324, 7.003, 23.854], [4.751, 6.962, 20.114], [9.016, 3.507, 23.794], [0.824, 7.159, 18.3], [3.717, 5.252, 21.853], [3.193, 4.814, 16.314], [0.999, 1.757, 22.044], [6.577, 7.008, 23.853], [7.248, 8.529, 18.752], [4.55, 8.901, 14.358], [6.379, 10.378, 16.428], [1.03, 3.457, 18.365], [6.814, 10.116, 13.129], [3.595, 3.04, 15.214], [5.904, 7.05, 18.031], [4.603, 5.016, 17.871], [9.914, 3.85, 11.934], [1.486, 1.982, 14.886], [10.044, 4.996, 15.572], [9.966, 2.906, 14.643], [0.087, 7.192, 11.546], [8.358, 3.088, 13.333], [6.075, 2.099, 14.336], [3.084, 9.565, 12.055], [2.423, 0.054, 19.735], [5.383, 4.705, 14.747], [9.84, 7.006, 19.992], [7.242, 1.623, 9.948], [3.399, 1.105, 11.689]]}, "structure_after_r2SCAN": {"cell_angstrom": [10.5, 10.5, 29.0], "elements": "O O Si O Si O Si O O O O Si O Si O O Si O O O O O O Si O O O O Si O O O Si Si Si O O Si O O Si O Si O O Si Si O O Si O Si Si O Si Si O O O O O O O O O O O Si O O Si Si O O Hf Hf O O O Hf Hf O O O O Hf Hf O Hf O Hf Hf O O O O O O O Hf Hf O O O O O O O O O Hf Hf O O O Hf Hf O O Hf O Hf O O O O Hf O Hf Hf O Hf Hf O O O O O Hf O Hf O O O O O Lu O O Dy O O Dy Dy O Dy Dy O O O O O Lu Dy", "tags": "00001100111011010101000000110000100001011011001110101111010001100100101011122122111212212221211121221111211112211212122221222111222112221212122111111111111111111111", "positions_angstrom": [[2.664, 7.051, 7.357], [5.564, 3.476, 7.828], [6.219, 0.589, 6.858], [2.446, 10.055, 8.768], [5.056, 3.415, 14.23], [3.623, 0.85, 13.839], [6.163, 3.412, 6.328], [1.375, 8.033, 5.324], [1.978, 8.878, 14.023], [6.846, 6.911, 15.779], [9.882, 9.199, 12.102], [8.824, 4.387, 7.146], [8.185, 5.223, 14.171], [5.422, 4.111, 11.466], [7.292, 1.156, 7.97], [6.644, 6.482, 9.715], [5.41, 6.345, 5.834], [4.103, 7.112, 9.708], [6.736, 7.254, 5.525], [9.171, 6.899, 9.954], [0.376, 8.959, 7.576], [8.032, 5.595, 7.826], [9.531, 3.603, 8.386], [0.558, 3.048, 8.408], [3.46, 4.846, 8.406], [6.916, 9.828, 6.124], [4.529, 3.39, 12.654], [5.67, 0.689, 10.834], [0.179, 8.973, 5.977], [4.008, 6.889, 5.14], [3.392, 2.081, 8.428], [5.607, 4.732, 5.51], [0.289, 2.673, 11.414], [7.649, 8.38, 6.316], [3.836, 6.4, 8.284], [9.908, 4.815, 6.005], [5.872, 1.86, 5.861], [1.642, 7.409, 14.626], [5.21, 6.528, 7.433], [1.299, 7.986, 9.984], [6.964, 5.434, 15.253], [7.77, 8.082, 7.926], [5.454, 7.009, 10.615], [5.215, 5.708, 11.602], [9.162, 8.438, 5.678], [3.307, 0.58, 7.806], [7.999, 6.808, 8.904], [10.496, 10.272, 9.738], [9.525, 1.478, 11.333], [0.934, 4.253, 5.9], [1.492, 2.122, 12.345], [4.21, 3.451, 8.692], [6.503, 9.916, 11.472], [7.214, 4.298, 16.387], [1.049, 9.222, 9.028], [3.298, 9.679, 13.525], [0.987, 2.714, 5.278], [4.561, 3.364, 10.261], [1.383, 4.032, 7.429], [1.86, 5.415, 5.266], [4.829, 0.07, 7.554], [1.022, 2.865, 9.936], [7.928, 10.188, 10.596], [2.594, 0.757, 6.351], [7.766, 3.491, 6.346], [6.899, 3.482, 11.348], [0.278, 0.039, 5.471], [2.464, 6.873, 5.737], [5.876, 8.435, 11.267], [0.528, 1.597, 7.66], [9.55, 10.296, 11.032], [1.073, 1.298, 6.13], [0.688, 6.536, 13.614], [2.288, 9.035, 17.817], [6.35, 4.04, 18.236], [2.665, 9.163, 23.176], [1.194, 9.166, 21.783], [2.677, 3.921, 19.674], [9.165, 9.174, 21.576], [2.667, 2.161, 23.176], [9.092, 9.359, 19.437], [3.054, 6.618, 14.887], [10.312, 9.283, 17.906], [1.519, 0.414, 23.597], [10.417, 10.898, 19.98], [2.666, 5.659, 23.174], [10.582, 3.912, 22.061], [1.552, 4.266, 15.925], [7.919, 5.664, 23.16], [3.964, 7.412, 23.546], [5.329, 7.413, 22.07], [3.799, 2.158, 19.38], [3.963, 0.412, 23.551], [5.162, 4.036, 19.924], [2.344, 7.38, 19.723], [4.856, 9.277, 17.89], [9.166, 2.163, 21.578], [5.473, 2.178, 18.054], [1.198, 5.662, 21.778], [5.327, 0.413, 22.073], [3.635, 5.722, 19.507], [10.444, 2.072, 17.876], [5.115, 10.877, 19.946], [10.126, 5.561, 17.712], [3.911, 9.167, 21.59], [8.023, 3.604, 19.174], [2.362, 5.826, 17.773], [2.604, 2.212, 17.722], [7.261, 5.932, 18.781], [6.441, 9.164, 21.777], [5.33, 3.912, 22.07], [9.046, 5.501, 19.42], [10.398, 3.941, 19.943], [6.443, 2.161, 21.784], [7.977, 0.7, 19.177], [10.584, 7.413, 22.059], [3.589, 9.127, 19.45], [9.216, 7.416, 23.528], [6.773, 0.411, 23.595], [7.918, 9.164, 23.162], [9.169, 5.665, 21.575], [5.751, 0.243, 14.537], [1.519, 3.913, 23.597], [9.214, 0.416, 23.539], [3.915, 2.16, 21.59], [1.367, 0.559, 15.876], [1.305, 0.426, 17.792], [0.78, 7.314, 15.999], [7.921, 2.162, 23.166], [10.581, 0.416, 22.063], [3.963, 3.909, 23.546], [6.268, 10.698, 18.211], [9.326, 2.113, 19.496], [6.443, 5.664, 21.776], [6.774, 3.917, 23.591], [1.521, 7.41, 23.592], [4.948, 7.359, 19.834], [9.214, 3.915, 23.532], [1.001, 7.532, 18.09], [3.915, 5.659, 21.59], [3.359, 5.158, 16.105], [1.197, 2.164, 21.781], [6.775, 7.415, 23.59], [7.412, 8.904, 18.537], [4.625, 9.123, 14.25], [6.596, 10.643, 16.214], [1.208, 3.84, 18.144], [6.898, 10.257, 12.989], [3.785, 3.289, 15.186], [6.088, 7.445, 17.738], [4.804, 5.402, 17.605], [9.939, 3.939, 11.832], [1.635, 2.278, 14.8], [10.158, 5.301, 15.41], [10.083, 3.173, 14.573], [0.06, 7.24, 11.527], [8.436, 3.26, 13.324], [6.233, 2.315, 14.233], [3.236, 9.821, 11.917], [2.624, 0.446, 19.5], [5.549, 4.944, 14.507], [10.025, 7.396, 19.744], [7.371, 1.767, 9.914], [3.496, 1.367, 11.606]]}, "notes_on_the_results": {"known_limit": "Where our DFT code holds a lanthanide's 4f shell in the core, it uses pslibrary's PAW files with an added f projector. That projector was set by agreement with VASP, so a repeat in VASP isn't wholly independent. "}, "run_times": ["melt and quench of 2 cells with the learned potential PET-MAD, 64 runs (164 atoms): 1,991 to 6,834 s each on 4 vCPUs (AMD EPYC, Intel Xeon).", "r²SCAN relaxation in our DFT code, 128 runs (164 atoms): 151 to 884 s each on 16 vCPUs (AMD EPYC, Intel Xeon).", "HSE06 single point in our DFT code, 4 runs (164 atoms): 485 to 964 s each on 16 vCPUs (AMD EPYC, Intel Xeon)."]}